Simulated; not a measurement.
{"formula": "Cu2SiO3", "space_group": "Cmc2_1", "property": "Bader charges", "method": {"name": "r²SCAN, with Bader's analysis of the density", "program": "our DFT code", "known_error": "In our tests on over 100 crystals, our DFT code's and VASP's mean charges of an element differed by 0.01 e in the median, and by about 0.3 e at most, in perchlorates, where our DFT code's match a calculation with all the electrons."}, "notes": ["Sites are numbered by element in the order of the structure's list, and are given only where an element's atoms differ by 0.05 e or more.", "A Bader charge is not an oxidation state: in a salt it's usually smaller, and in an alloy it also counts how the atoms share the space.", "Our own script averages the atoms' charges, and gives any maximum of the density on a bond between two like atoms of a non-metal or metalloid to those atoms.", "The remaining notes are on the crystal's structure and ground state.", "r²SCAN binds monovalent Cu in oxides too weakly against divalent Cu and the metal, by about 0.1 eV for each Cu atom in our test against measurement. So it makes Cu₂O unstable against CuO and Cu, though the real one is stable.", "r²SCAN puts Cu's and Ag's filled d levels too high, so such a compound's gap is typically 0.8 to 1.5 eV too narrow, and can close."], "caution": "The crystal's structure or ground state is in some doubt; see the notes after the results.", "structure": {"cell": {"a": 10.842, "b": 5.227, "c": 5.051}, "sites": [["Cu", "8b", 0.2375, 0.0981, 0], ["Si", "4a", 0, 0.33, 0.5555], ["O", "4a", 0, 0.4152, 0.8668], ["O", "8b", 0.126, 0.1753, 0.4935]], "relaxed_in": "r²SCAN", "starting_structure": "a calculated one from the Open Quantum Materials Database"}, "values": {"mean_charges_e": {"Cu": 0.64, "Si": 3.34, "O": -1.54}, "charges_of_unlike_sites_e": {"O1": -1.7, "O2": -1.46}, "mean_basin_volumes_Å3": {"Cu": 13.1, "Si": 2.8, "O": 14.2}}, "ground_state": {"method": "r²SCAN", "program": "our DFT code", "energy_above_hull_meV_per_atom": 149, "magnetic_order": "none"}, "notes_on_the_results": {"notes": ["The remaining notes are on the crystal's structure and ground state.", "The crystal's relaxation moved far from the starting structure."]}, "run_times": {"this_property": ["Our DFT code, r²SCAN single point with Bader charges (12 atoms, 256 k-points): 32 s on 4 vCPUs (AMD EPYC)."]}}